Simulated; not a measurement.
{"formula": "LaCoSb3", "space_group": "Pbcm", "property": "electric field gradients and quadrupole couplings", "method": {"name": "r²SCAN", "program": "dft", "known_error": "In our tests on 74 crystals, none a known magnet or with a U, 83 quadrupole couplings lay typically 10% from the measured ones, but small ones can be far off, and in four salts with nearly degenerate d orbitals Fe's Mössbauer splittings were mostly 1.6 to 3 times too large."}, "notes": ["The gradients are for atoms at rest. Vzz is the tensor's principal value of largest size. A coupling is the size of eQVzz/h, for the isotope's tabulated quadrupole moment Q (Stone, IAEA, INDC(NDS)-0833, 2021). A site's number counts its element's sites in the structure's order.", "Spin–orbit coupling is left out, which can move the gradients at and beside Sb. In our tests it moved some heavy elements' by next to nothing, and Bi's in Bi₂Se₃ by over half.", "The gradients are those of the magnetic state, whose order, uneven filling of the orbitals or slight distortion can give a site a gradient or an asymmetry that the structure's symmetry forbids. Where it makes a site's atoms differ, the largest is given. An NQR line leaves out the hyperfine field of that order, which would split it.", "The remaining notes are on the crystal's structure and ground state.", "r²SCAN puts the magnetic metals Cr, Fe and Co too low in energy beside many of their compounds, so one that has been made can seem unstable, most of all where that element is among its competing phases.", "r²SCAN can give a metal moments that are too large, or that the real one lacks, and can choose the wrong order."], "caution": "Some of these results are doubtful; see the notes after them.", "structure": {"cell": {"a": 13.118, "b": 6.188, "c": 12.189}, "sites": [["La", "4c", 0.2013, 0.25, 0], ["La", "4d", 0.1966, 0.7266, 0.25], ["Co", "8e", 0.406, 0.5424, 0.6378], ["Sb", "4c", 0.4733, 0.25, 0], ["Sb", "4c", 0.7125, 0.25, 0], ["Sb", "4d", 0.2938, 0.2287, 0.25], ["Sb", "4d", 0.444, 0.6083, 0.25], ["Sb", "8e", 0.0021, 0.5114, 0.6237]], "relaxed_in": "r²SCAN", "starting_structure": "a calculated one from the Materials Project"}, "values": {"sites": {"La1": {"Vzz_1e21_V_per_m2": -2.57, "asymmetry": 0.47, "isotope": "139La", "quadrupole_coupling_size_MHz": 12.8, "highest_NQR_line_MHz": 2.68}, "La2": {"Vzz_1e21_V_per_m2": 5.57, "asymmetry": 0.46, "isotope": "139La", "quadrupole_coupling_size_MHz": 27.8, "highest_NQR_line_MHz": 5.82}, "Co": {"Vzz_1e21_V_per_m2": 1.73, "asymmetry": 0.94, "isotope": "59Co", "quadrupole_coupling_size_MHz": 17.6, "highest_NQR_line_MHz": 3.41}, "Sb1": {"Vzz_1e21_V_per_m2": -4.63, "asymmetry": 0.81, "Vzz_axis": "at 33° to its shortest bond (to Co)", "isotope": "121Sb", "quadrupole_coupling_size_MHz": 60.7, "highest_NQR_line_MHz": 16.6}, "Sb2": {"Vzz_1e21_V_per_m2": 19.7, "asymmetry": 0.56, "Vzz_axis": "along a", "isotope": "121Sb", "quadrupole_coupling_size_MHz": 259, "highest_NQR_line_MHz": 73.6}, "Sb3": {"Vzz_1e21_V_per_m2": 21.3, "asymmetry": 0.19, "Vzz_axis": "at 87° to its shortest bond (to Co)", "isotope": "121Sb", "quadrupole_coupling_size_MHz": 280, "highest_NQR_line_MHz": 83.3}, "Sb4": {"Vzz_1e21_V_per_m2": -21.5, "asymmetry": 0.56, "Vzz_axis": "at 36° to its shortest bond (to Co)", "isotope": "121Sb", "quadrupole_coupling_size_MHz": 282, "highest_NQR_line_MHz": 80.1}, "Sb5": {"Vzz_1e21_V_per_m2": -39.5, "asymmetry": 0.04, "Vzz_axis": "along a", "isotope": "121Sb", "quadrupole_coupling_size_MHz": 518, "highest_NQR_line_MHz": 155}}}, "ground_state": {"method": "r²SCAN", "program": "dft", "energy_above_hull_meV_per_atom": 59, "magnetic_order": "ferromagnetic", "kind_of_order_is_decided_in_this_method": false}, "notes_on_the_results": {"notes": ["By Löwdin's projections, Sb3's p orbital along the axis of Vzz holds 1.09 electrons, and the two across it 1.29 each on average; Sb4's p orbital along the axis of Vzz holds 1.24 electrons, and the two across it 1.04 each on average; Sb5's p orbital along the axis of Vzz holds 1.40 electrons, and the two across it 1.00 each on average. These counts move charge from anions to cations, so they compare only between sites with like neighbours, and to about 0.03 electron. In our tests such counts followed large changes of a gradient, but not always those of about 10%.", "At La1, La2 and Co, a coarser mesh of k-points may change the gradient by up to a quarter, or by 0.04 × 10²¹ V/m² where it is small.", "Where the asymmetry is near 1, Vzz's sign and axis say little.", "The remaining notes are on the crystal's structure and ground state.", "The magnetic order is undecided, since the lowest states are too close to rank with confidence."]}, "run_times": {"this_property": ["r²SCAN single point with electric field gradients, 2 runs (40 atoms, spin-polarised): 3.4 min (60 k-points) and 5.9 min (108 k-points) on 16 vCPUs (AMD EPYC).", "r²SCAN single point (40 atoms, 96 k-points, spin-polarised): 10 min on 16 vCPUs (AMD EPYC).", "Together these used 5.2 vCPU-hours."]}}